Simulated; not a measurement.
{"formula": "HoZnAsO", "space_group": "P4/nmm", "property": "band gap", "method": {"name": "HSE06, without phonons or spin–orbit coupling", "program": "our DFT code", "known_error": "In our tests on six semiconductors with 4f electrons in the core, HSE06's gap was narrower than the measured one, mostly an edge of absorption, by 0.35 eV on average and by up to 0.6."}, "notes": ["HSE06's band edges were sought on its k-mesh, at points where the ground state's bands lie at or near their edges, and where its own levels pointed to a narrower gap. So a place that symmetry doesn't fix is usually taken from those bands, and is only rough.", "Real 4f levels can lie within the gap, and absorb light below it.", "Coordinates of k are in the reciprocal axes of the conventional cell.", "The remaining notes are on the crystal's structure and ground state.", "Ho is calculated as trivalent, with its 4f electrons held in the core, so their moment and levels are left out. Its PAW file is pslibrary's, regenerated with an added f projector that was set by agreement with VASP."], "structure": {"origin_choice": 2, "cell": {"a": 3.913, "c": 8.84}, "sites": [["Ho", "2c", 0.25, 0.25, 0.3788], ["Zn", "2a", 0.75, 0.25, 0], ["As", "2c", 0.25, 0.25, 0.8179], ["O", "2b", 0.75, 0.25, 0.5]], "relaxed_in": "r²SCAN", "starting_structure": "a calculated one, made by putting other elements into a structure from the Materials Project or the Crystallography Open Database and relaxing it with the learned potential PET-OMat"}, "values": {"band_gap_eV": 1.75, "gap_type": "indirect, but nearly direct", "valence_top_at": "near k = (0.14, 0, 0)", "conduction_bottom_at": "Γ", "least_direct_gap_eV": 1.76, "least_direct_gap_at": "Γ"}, "ground_state": {"method": "r²SCAN", "program": "our DFT code", "energy_above_hull_meV_per_atom": 0, "band_gap_eV": 1.57, "magnetic_order_without_4f_moments": "none"}, "notes_on_the_results": {"notes": ["At their nearest, the two edges' k-points lie 0.23 Å⁻¹ apart."]}, "run_times": {"this_property": ["Our DFT code, HSE06 single point with band energies (8 atoms, 64 k-points, bands at 1 k-point): 29 s on 16 vCPUs (Intel Xeon)."]}}